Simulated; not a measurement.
{"formula": "Mg5Cu4Zn", "space_group": "P4/mmm", "property": "electric field gradients and quadrupole couplings", "method": {"name": "r²SCAN", "program": "dft", "known_error": "In our tests on 74 crystals, 83 quadrupole couplings of various elements lay typically 10% from the measured ones, and within 25% four times in five, though small ones can be far off."}, "caution": "Some of these results are doubtful; see the notes after them.", "values": {"sites": null}, "structure": {"cell": {"a": 3.15, "c": 15.713}, "sites": [["Mg", "1a", 0, 0, 0], ["Mg", "2g", 0, 0, 0.1956], ["Mg", "2g", 0, 0, 0.3909], ["Cu", "2h", 0.5, 0.5, 0.0981], ["Cu", "2h", 0.5, 0.5, 0.293], ["Zn", "1d", 0.5, 0.5, 0.5]], "relaxed_in": "r²SCAN", "starting_structure": "a calculated one from the Alexandria database"}, "ground_state": {"method": "r²SCAN", "program": "dft", "energy_above_hull_meV_per_atom": 71, "magnetic_order": "none"}, "notes_on_the_results": {"notes": ["The gradients are for atoms at rest. Vzz is the tensor's principal value of largest size, in 10²¹ V/m², and η its asymmetry. C_Q is the size of eQVzz/h, for ⁶³Cu, which has spin 3/2 and Q = −220 mb (Stone, IAEA, INDC(NDS)-0833, 2021). A site's number counts its element's sites in the structure's order. None is given as a value, since a gradient at Cu didn't settle.", "The gradient at Cu1 didn't settle, since its Vzz of about −0.14 changes by 0.04 on a coarser mesh of k-points.", "At Cu2, Vzz = +0.27 along c and η = 0, so ⁶³Cu has C_Q = 1.46 MHz and its NQR line at 0.729 MHz.", "By Löwdin's projections, Cu2's d orbitals hold 9.86 electrons, and dxy + dx²−y² − (dxz + dyz)/2 − dz² is 0.00, with z along the axis of Vzz. These counts move charge from anions to cations, so they compare only between sites with like neighbours, and to about 0.03 electron. A positive imbalance makes Vzz more positive, but uneven p orbitals, which aren't counted, often outweigh it.", "Vzz at other sites: Mg1 −0.06, Mg2 +0.02, Mg3 +0.04, Zn −0.49. Vzz at Zn is unsure, since it changes much with the k-points.", "At another element's site that isn't called unsure, a coarser mesh of k-points may change the gradient by up to a quarter, or by 0.04 × 10²¹ V/m² where it is small."]}, "run_times": {"this_property": ["r²SCAN single point with electric field gradients (10 atoms, 2,592 k-points): 16 s on 16 vCPUs (AMD EPYC).", "r²SCAN single point with electric field gradients (10 atoms, 1,176 k-points): 30 s on 4 vCPUs (AMD EPYC).", "r²SCAN single point (10 atoms, 576 k-points): 31 s on 4 vCPUs (AMD EPYC).", "Together these used 8.3 vCPU-minutes."]}}